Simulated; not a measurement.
{"material": "amorphous Al₀.₈Er₀.₂O₁.₀₉N₀.₂₇ on Si₃Ge", "family": "amorphous insulators on silicon, germanium and other cubic channels", "design": {"channel": "Si3Ge", "host": "Al", "guest": "Er", "share": 0.2, "nitrogen": 0.2}, "what": "one periodic stack of amorphous Al₀.₈Er₀.₂O₁.₀₉N₀.₂₇ and Si₃Ge(001), with two interfaces", "formula": "Al47Er12Ge24N19O76Si64", "method": "A stack is periodic, with two abrupt interfaces on Si₃Ge(001), and has no native oxide, interlayer, hydrogen or fixed charge. The insulator has just enough extra anions to take the electrons of the faces' cut bonds. The channel is an unstrained, ordered cell of eight atoms, and not a random alloy. The insulator was melted and quenched between the faces by the learned potential PET-MAD, with every mass set to 25 u, under restraints that keep the channel whole, its back bonds free of anions, the anions apart and the film unpolarised. Then r²SCAN relaxed it for up to about eight steps at one k-point, with the channel's inner planes held, and lined up the two sides by the potentials at their atoms. The insulator's edges are medians over 6 cells of the glass alone, which PET-MAD quenched and r²SCAN relaxed. They are from PBE0 with 1/ε∞ of exact exchange, in one snapshot of PET-MAD's zero-point and 300 K vibrations. The channel's edges are HSE06's at r²SCAN's lattice, with the valence edge raised as spin–orbit coupling raises r²SCAN's. The code is our DFT code, but for the channel's lattice and spin–orbit shift and the glass's ε∞, which are VASP's.", "check_against_measurements": {"summary": "This method failed its check, against internal photoemission from one group on 12 channels and photoemission from seven groups on silicon. Between channels, a change in the insulator's conduction edge over the channel's valence edge was 0.68 eV off (root mean square), where 0.5 was allowed and predicting no change gives 0.70. A change of insulator was 0.69 eV off for electrons, against 0.64, and 0.87 for holes, against 0.92. Without silica, both were about twice as far off as predicting no change. Against internal photoemission, the conduction edges of insulators other than silica lay 0.5 eV too low on silicon, on average, and 0.5 eV too high on germanium. Barriers for holes were 0.7 eV too high on average, and Al₂O₃'s and HfO₂'s on silicon 0.9 to 2.3 eV too high. Nine of the alloy channels weren't compared, SiGe among them. The channel's gap, which the barrier for electrons subtracts, is unchecked, as are the density, the permittivity and the bonds.", "properties": {}}, "known_limit": "Where our DFT code holds a lanthanide's 4f shell in the core, it uses pslibrary's PAW files with an added f projector. That projector was set by agreement with VASP, so a repeat in VASP isn't wholly independent.", "caveats": ["The potential feels no long-range field, and it sets where the ions near the interface end up, and so the interface's dipole. Melting eight pairs again in r²SCAN moved their mean barriers by up to 0.7 eV, and the standard errors leave that out.", "A stack has a gap if r²SCAN gives it over 0.3 eV at its one k-point. The others are averaged in, and the mean is unsound if they are the majority.", "The learned potential treated Er as Y. DFT has Er with its 4f shell in the core, so the edges leave out any 4f levels.", "By our own rule, a cell is partly crystallised if its cations' strongest Bragg peak is over half a perfect crystal's. Glassy ones have 0.15 to 0.4 of it, and some lie between.", "The hybrid's gaps of these glasses can miss those of real films by about 2 eV either way. Silica's is 9.9 eV against a measured 8.9 (Afanas'ev and Stesmans, 2000)."], "against_photoemission": "This very pair wasn't compared. In the check's Al₂O₃ on Si, the insulator's conduction edge over the channel's valence edge is 1.37 eV below the median of 4 series of measurements (whose values span 0.6 eV), and the barrier for holes is 1.87 eV above the median of 6 series of measurements (whose values span 1.0 eV). Nitrogen moves the valence edge, and this design may miss by another amount.", "this_stack": {"electron_barrier_ev": null, "hole_barrier_ev": null, "r2scan_gap_at_one_k_point_ev": 0.074}, "mean_of_all_stacks": {"electron_barrier_ev": null, "hole_barrier_ev": null, "percent_with_a_gap": 80.0}, "partly_crystallised": false, "strongest_bragg_peak_of_the_cations": 0.158, "mean_atom_of_the_channel_faces": {"bonds_to_insulator_anions": 1.875, "bonds_to_insulator_cations": 0.0, "bonds_along_the_face": 0.125, "share_with_under_four_bonds": 0.062}, "largest_force_left_ev_angstrom": 0.044, "quench_ps": 13.8, "structure_from_learned_potential": {"lattice_angstrom": [[10.99, 0.0, 0.0], [0.0, 10.99, 0.0], [0.0, 0.0, 31.702]], "sites_fractional": [["Si", 0.9784, 0.9872, 0.4394], ["Si", 0.2661, 0.2576, 0.4364], ["Si", 0.9319, 0.4974, 0.4582], ["Si", 0.288, 0.7709, 0.43], ["Si", 0.4724, 0.9924, 0.4236], ["Si", 0.7868, 0.2786, 0.4315], ["Si", 0.47, 0.4694, 0.4306], ["Si", 0.7632, 0.7899, 0.4364], ["Ge", 0.1023, 0.3835, 0.4028], ["Si", 0.3618, 0.1306, 0.3854], ["Ge", 0.1211, 0.8728, 0.3953], ["Si", 0.3809, 0.6229, 0.3875], ["Ge", 0.6244, 0.3666, 0.3919], ["Si", 0.884, 0.1267, 0.3922], ["Ge", 0.6271, 0.8823, 0.3879], ["Si", 0.8725, 0.6298, 0.3987], ["Si", 0.0062, 0.2548, 0.3493], ["Ge", 0.24, 0.9958, 0.3458], ["Si", 0.9987, 0.7448, 0.3502], ["Ge", 0.2408, 0.4941, 0.3496], ["Si", 0.4999, 0.2469, 0.3456], ["Ge", 0.755, 0.0091, 0.3461], ["Si", 0.5043, 0.7492, 0.3456], ["Ge", 0.7526, 0.5054, 0.3494], ["Si", 0.1236, 0.1264, 0.3033], ["Si", 0.3764, 0.3736, 0.3033], ["Si", 0.1236, 0.6264, 0.3033], ["Si", 0.3764, 0.8736, 0.3033], ["Si", 0.6236, 0.1264, 0.3033], ["Si", 0.8764, 0.3736, 0.3033], ["Si", 0.6236, 0.6264, 0.3033], ["Si", 0.8764, 0.8736, 0.3033], ["Si", 0.9986, 0.0014, 0.261], ["Si", 0.2514, 0.2486, 0.261], ["Si", 0.9986, 0.5014, 0.261], ["Si", 0.2514, 0.7486, 0.261], ["Si", 0.4986, 0.0014, 0.261], ["Si", 0.7514, 0.2486, 0.261], ["Si", 0.4986, 0.5014, 0.261], ["Si", 0.7514, 0.7486, 0.261], ["Ge", 0.1236, 0.3736, 0.2176], ["Si", 0.3764, 0.1264, 0.2176], ["Ge", 0.1236, 0.8736, 0.2176], ["Si", 0.3764, 0.6264, 0.2176], ["Ge", 0.6236, 0.3736, 0.2176], ["Si", 0.8764, 0.1264, 0.2176], ["Ge", 0.6236, 0.8736, 0.2176], ["Si", 0.8764, 0.6264, 0.2176], ["Si", 0.9986, 0.2486, 0.1733], ["Ge", 0.2514, 0.0014, 0.1733], ["Si", 0.9986, 0.7486, 0.1733], ["Ge", 0.2514, 0.5014, 0.1733], ["Si", 0.4986, 0.2486, 0.1733], ["Ge", 0.7514, 0.0014, 0.1733], ["Si", 0.4986, 0.7486, 0.1733], ["Ge", 0.7514, 0.5014, 0.1733], ["Si", 0.1236, 0.1264, 0.13], ["Si", 0.3764, 0.3736, 0.13], ["Si", 0.1236, 0.6264, 0.13], ["Si", 0.3764, 0.8736, 0.13], ["Si", 0.6236, 0.1264, 0.13], ["Si", 0.8764, 0.3736, 0.13], ["Si", 0.6236, 0.6264, 0.13], ["Si", 0.8764, 0.8736, 0.13], ["Si", 0.0028, 0.0077, 0.0877], ["Si", 0.2549, 0.2447, 0.0845], ["Si", 0.0068, 0.4981, 0.085], ["Si", 0.2454, 0.7523, 0.0878], ["Si", 0.5003, 0.0002, 0.0906], ["Si", 0.7479, 0.2563, 0.0867], ["Si", 0.4996, 0.5009, 0.0839], ["Si", 0.7545, 0.742, 0.0883], ["Ge", 0.1284, 0.366, 0.038], ["Si", 0.3879, 0.1146, 0.0431], ["Ge", 0.1337, 0.8884, 0.0434], ["Si", 0.3711, 0.6361, 0.0436], ["Ge", 0.6234, 0.3723, 0.0368], ["Si", 0.8874, 0.1437, 0.0466], ["Ge", 0.6254, 0.8731, 0.0502], ["Si", 0.8866, 0.6322, 0.0431], ["Si", 0.9763, 0.2729, 0.9905], ["Ge", 0.3102, 0.9546, 0.9966], ["Si", 0.9742, 0.7988, 0.0031], ["Ge", 0.2789, 0.4873, 0.9949], ["Si", 0.5479, 0.1878, 0.9986], ["Ge", 0.7676, 0.9963, 0.011], ["Si", 0.4736, 0.789, 0.0053], ["Ge", 0.7831, 0.4918, 0.9944], ["O", 0.2708, 0.2775, 0.9264], ["Al", 0.3066, 0.8276, 0.7452], ["Er", 0.6707, 0.5495, 0.7756], ["N", 0.9309, 0.1884, 0.6347], ["O", 0.4954, 0.218, 0.9522], ["O", 0.39, 0.4892, 0.548], ["Al", 0.8339, 0.8232, 0.7987], ["Al", 0.9668, 0.161, 0.9015], ["O", 0.9767, 0.3393, 0.7954], ["O", 0.5719, 0.3401, 0.8939], ["O", 0.6554, 0.4908, 0.5397], ["O", 0.3562, 0.776, 0.5531], ["O", 0.0599, 0.5861, 0.7852], ["Er", 0.4477, 0.6342, 0.5931], ["Er", 0.8898, 0.4817, 0.8968], ["Al", 0.8376, 0.3128, 0.8243], ["Al", 0.7016, 0.4034, 0.6955], ["Er", 0.5262, 0.872, 0.5116], ["Al", 0.9348, 0.849, 0.7], ["O", 0.4494, 0.8495, 0.8768], ["O", 0.4137, 0.0256, 0.5408], ["O", 0.9079, 0.894, 0.7545], ["O", 0.5336, 0.2536, 0.5261], ["O", 0.3105, 0.8911, 0.6935], ["Al", 0.6641, 0.1551, 0.5524], ["Al", 0.4301, 0.3433, 0.9234], ["O", 0.1733, 0.9698, 0.5453], ["Al", 0.1676, 0.0628, 0.8323], ["Al", 0.0614, 0.8711, 0.5671], ["O", 0.6638, 0.7495, 0.4741], ["O", 0.8718, 0.2742, 0.879], ["O", 0.3307, 0.9356, 0.6206], ["O", 0.1801, 0.5201, 0.9454], ["O", 0.2381, 0.5971, 0.6239], ["Al", 0.1541, 0.4906, 0.6582], ["O", 0.0826, 0.5035, 0.7112], ["O", 0.9236, 0.9444, 0.5611], ["Al", 0.2044, 0.4083, 0.9032], ["O", 0.5756, 0.9141, 0.6424], ["Er", 0.8943, 0.8561, 0.9089], ["O", 0.4021, 0.239, 0.7471], ["Al", 0.6955, 0.6501, 0.5194], ["Al", 0.9196, 0.0651, 0.673], ["O", 0.861, 0.1397, 0.7192], ["Er", 0.6814, 0.7649, 0.683], ["Er", 0.2221, 0.5952, 0.5232], ["O", 0.7652, 0.6764, 0.6257], ["N", 0.0736, 0.7062, 0.5558], ["Al", 0.0855, 0.444, 0.8129], ["O", 0.2723, 0.7379, 0.9107], ["O", 0.1509, 0.339, 0.6397], ["O", 0.1848, 0.1132, 0.6409], ["Al", 0.424, 0.1007, 0.7779], ["O", 0.3912, 0.8771, 0.4456], ["O", 0.8322, 0.9214, 0.6624], ["Al", 0.4262, 0.8502, 0.6545], ["Al", 0.429, 0.144, 0.5045], ["N", 0.0416, 0.1884, 0.9531], ["Er", 0.6862, 0.1798, 0.9168], ["Al", 0.7978, 0.2628, 0.613], ["Al", 0.1061, 0.6809, 0.6119], ["O", 0.7545, 0.5786, 0.9446], ["Al", 0.5797, 0.8841, 0.7629], ["O", 0.9, 0.6981, 0.7013], ["O", 0.8287, 0.6713, 0.7814], ["Al", 0.2198, 0.5252, 0.7417], ["Al", 0.7993, 0.4147, 0.5277], ["N", 0.6798, 0.8963, 0.8117], ["N", 0.8216, 0.4553, 0.7319], ["O", 0.64, 0.9952, 0.7237], ["O", 0.7047, 0.8058, 0.9016], ["O", 0.4197, 0.9359, 0.7681], ["O", 0.5377, 0.7351, 0.9644], ["O", 0.0394, 0.5374, 0.493], ["N", 0.8538, 0.3594, 0.4703], ["O", 0.8849, 0.5056, 0.5662], ["Al", 0.4401, 0.3535, 0.7071], ["O", 0.7825, 0.1744, 0.8001], ["Al", 0.8295, 0.9157, 0.5165], ["O", 0.274, 0.1787, 0.4854], ["O", 0.8257, 0.5696, 0.4929], ["N", 0.8653, 0.8889, 0.9828], ["O", 0.4032, 0.2394, 0.6669], ["N", 0.5774, 0.7278, 0.742], ["Al", 0.1876, 0.9539, 0.6572], ["O", 0.857, 0.0476, 0.9036], ["O", 0.2514, 0.7008, 0.4717], ["O", 0.6618, 0.1674, 0.6099], ["Al", 0.4685, 0.625, 0.7108], ["N", 0.6878, 0.9917, 0.537], ["O", 0.595, 0.731, 0.5553], ["O", 0.2932, 0.1434, 0.8076], ["N", 0.8658, 0.8928, 0.46], ["O", 0.0229, 0.6572, 0.8882], ["O", 0.1066, 0.2132, 0.5568], ["O", 0.371, 0.3626, 0.4468], ["Er", 0.1152, 0.7464, 0.8286], ["O", 0.4092, 0.4438, 0.9675], ["Al", 0.9273, 0.5907, 0.743], ["O", 0.0406, 0.0627, 0.4778], ["O", 0.6153, 0.0489, 0.8725], ["Er", 0.9701, 0.3077, 0.7263], ["Al", 0.2542, 0.262, 0.7688], ["Al", 0.606, 0.8848, 0.8671], ["Al", 0.4043, 0.6871, 0.8769], ["Al", 0.1353, 0.6666, 0.9273], ["O", 0.3197, 0.6608, 0.7383], ["O", 0.1676, 0.2371, 0.7223], ["Al", 0.2413, 0.238, 0.6716], ["N", 0.4802, 0.6957, 0.6584], ["O", 0.5099, 0.4687, 0.8121], ["N", 0.6661, 0.0988, 0.9824], ["N", 0.0535, 0.9688, 0.695], ["O", 0.0118, 0.5676, 0.635], ["Al", 0.0806, 0.2117, 0.6105], ["O", 0.0826, 0.4269, 0.8686], ["Al", 0.855, 0.5442, 0.621], ["O", 0.1644, 0.8511, 0.7684], ["N", 0.7587, 0.4558, 0.8398], ["N", 0.2391, 0.4186, 0.7891], ["O", 0.0682, 0.08, 0.7911], ["Al", 0.055, 0.9683, 0.7543], ["Al", 0.7121, 0.1384, 0.7441], ["O", 0.6509, 0.2445, 0.7046], ["O", 0.1136, 0.1315, 0.879], ["Al", 0.516, 0.4238, 0.5226], ["N", 0.2746, 0.0015, 0.9422], ["Er", 0.746, 0.8624, 0.5959], ["O", 0.3015, 0.4452, 0.6988], ["N", 0.5541, 0.4745, 0.7118], ["O", 0.2118, 0.9209, 0.8541], ["O", 0.0476, 0.754, 0.961], ["Al", 0.9421, 0.629, 0.5324], ["O", 0.8226, 0.7511, 0.5374], ["O", 0.3445, 0.4323, 0.8783], ["Al", 0.3571, 0.487, 0.8253], ["O", 0.3082, 0.6411, 0.8342], ["Al", 0.6803, 0.0653, 0.8223], ["O", 0.5152, 0.0616, 0.4669], ["Al", 0.3038, 0.8973, 0.8988], ["Al", 0.3149, 0.9263, 0.5666], ["Al", 0.5986, 0.4655, 0.8604], ["O", 0.9403, 0.8427, 0.8396], ["Al", 0.139, 0.1122, 0.5176], ["O", 0.7809, 0.2736, 0.5552], ["Al", 0.6333, 0.6751, 0.9259], ["Er", 0.5588, 0.1066, 0.6639], ["N", 0.8826, 0.3806, 0.9682], ["O", 0.7733, 0.4075, 0.641], ["Al", 0.189, 0.1412, 0.9311], ["N", 0.5446, 0.6074, 0.8848], ["O", 0.1074, 0.8435, 0.6219], ["O", 0.5249, 0.5095, 0.4753], ["O", 0.5758, 0.1232, 0.7863]]}, "structure_after_r2scan": {"lattice_angstrom": [[10.99, 0.0, 0.0], [0.0, 10.99, 0.0], [0.0, 0.0, 31.702]], "sites_fractional": [["Si", 0.9697, 0.9882, 0.4401], ["Si", 0.262, 0.2559, 0.4358], ["Si", 0.9189, 0.5047, 0.4595], ["Si", 0.2808, 0.7692, 0.4295], ["Si", 0.466, 0.9912, 0.4239], ["Si", 0.7846, 0.2845, 0.4295], ["Si", 0.4635, 0.4706, 0.4307], ["Si", 0.7539, 0.7925, 0.437], ["Ge", 0.0993, 0.3809, 0.4022], ["Si", 0.358, 0.1291, 0.3851], ["Ge", 0.1148, 0.8738, 0.396], ["Si", 0.3764, 0.6237, 0.3873], ["Ge", 0.6157, 0.3662, 0.3918], ["Si", 0.8814, 0.1281, 0.3915], ["Ge", 0.6214, 0.8839, 0.3878], ["Si", 0.865, 0.6325, 0.3991], ["Si", 0.0057, 0.2537, 0.3483], ["Ge", 0.2372, 0.9933, 0.3457], ["Si", 0.9961, 0.7441, 0.3501], ["Ge", 0.2398, 0.4923, 0.3493], ["Si", 0.4968, 0.2446, 0.3452], ["Ge", 0.7532, 0.0082, 0.3459], ["Si", 0.502, 0.7478, 0.3456], ["Ge", 0.7516, 0.5032, 0.3497], ["Si", 0.1236, 0.1264, 0.3033], ["Si", 0.3764, 0.3736, 0.3033], ["Si", 0.1236, 0.6264, 0.3033], ["Si", 0.3764, 0.8736, 0.3033], ["Si", 0.6236, 0.1264, 0.3033], ["Si", 0.8764, 0.3736, 0.3033], ["Si", 0.6236, 0.6264, 0.3033], ["Si", 0.8764, 0.8736, 0.3033], ["Si", 0.9986, 0.0014, 0.261], ["Si", 0.2514, 0.2486, 0.261], ["Si", 0.9986, 0.5014, 0.261], ["Si", 0.2514, 0.7486, 0.261], ["Si", 0.4986, 0.0014, 0.261], ["Si", 0.7514, 0.2486, 0.261], ["Si", 0.4986, 0.5014, 0.261], ["Si", 0.7514, 0.7486, 0.261], ["Ge", 0.1236, 0.3736, 0.2176], ["Si", 0.3764, 0.1264, 0.2176], ["Ge", 0.1236, 0.8736, 0.2176], ["Si", 0.3764, 0.6264, 0.2176], ["Ge", 0.6236, 0.3736, 0.2176], ["Si", 0.8764, 0.1264, 0.2176], ["Ge", 0.6236, 0.8736, 0.2176], ["Si", 0.8764, 0.6264, 0.2176], ["Si", 0.9986, 0.2486, 0.1733], ["Ge", 0.2514, 0.0014, 0.1733], ["Si", 0.9986, 0.7486, 0.1733], ["Ge", 0.2514, 0.5014, 0.1733], ["Si", 0.4986, 0.2486, 0.1733], ["Ge", 0.7514, 0.0014, 0.1733], ["Si", 0.4986, 0.7486, 0.1733], ["Ge", 0.7514, 0.5014, 0.1733], ["Si", 0.1236, 0.1264, 0.13], ["Si", 0.3764, 0.3736, 0.13], ["Si", 0.1236, 0.6264, 0.13], ["Si", 0.3764, 0.8736, 0.13], ["Si", 0.6236, 0.1264, 0.13], ["Si", 0.8764, 0.3736, 0.13], ["Si", 0.6236, 0.6264, 0.13], ["Si", 0.8764, 0.8736, 0.13], ["Si", 0.0022, 0.0072, 0.0875], ["Si", 0.2538, 0.2446, 0.0844], ["Si", 0.0055, 0.4988, 0.0848], ["Si", 0.2441, 0.7515, 0.0877], ["Si", 0.4998, 0.0015, 0.0903], ["Si", 0.7466, 0.2569, 0.0867], ["Si", 0.4977, 0.5008, 0.084], ["Si", 0.7538, 0.7431, 0.0881], ["Ge", 0.1246, 0.3645, 0.0379], ["Si", 0.385, 0.1146, 0.0427], ["Ge", 0.1315, 0.8871, 0.0431], ["Si", 0.3694, 0.6347, 0.0433], ["Ge", 0.6213, 0.3727, 0.0365], ["Si", 0.8861, 0.1444, 0.0471], ["Ge", 0.6217, 0.871, 0.0498], ["Si", 0.8831, 0.6314, 0.0427], ["Si", 0.9712, 0.2695, 0.9903], ["Ge", 0.3077, 0.9538, 0.9963], ["Si", 0.9706, 0.7964, 0.0029], ["Ge", 0.274, 0.4867, 0.9946], ["Si", 0.5452, 0.189, 0.9987], ["Ge", 0.7651, 0.9963, 0.0102], ["Si", 0.4693, 0.787, 0.0045], ["Ge", 0.781, 0.4905, 0.9939], ["O", 0.2625, 0.2718, 0.9266], ["Al", 0.2972, 0.8138, 0.745], ["Er", 0.6588, 0.5435, 0.7758], ["N", 0.9256, 0.1827, 0.6345], ["O", 0.4906, 0.2135, 0.9521], ["O", 0.3764, 0.4918, 0.5475], ["Al", 0.823, 0.8182, 0.7997], ["Al", 0.9567, 0.1531, 0.9018], ["O", 0.9685, 0.3294, 0.7966], ["O", 0.5626, 0.3336, 0.893], ["O", 0.6428, 0.4899, 0.5402], ["O", 0.3373, 0.768, 0.5521], ["O", 0.0357, 0.5801, 0.7877], ["Er", 0.4338, 0.6341, 0.5926], ["Er", 0.8826, 0.4763, 0.8965], ["Al", 0.8284, 0.3071, 0.8253], ["Al", 0.6973, 0.4007, 0.6965], ["Er", 0.5163, 0.8723, 0.512], ["Al", 0.9227, 0.8439, 0.7004], ["O", 0.4406, 0.8441, 0.8765], ["O", 0.3987, 0.0183, 0.5396], ["O", 0.8964, 0.8873, 0.755], ["O", 0.5212, 0.2517, 0.5272], ["O", 0.2998, 0.883, 0.6939], ["Al", 0.6544, 0.1524, 0.5535], ["Al", 0.4214, 0.3376, 0.923], ["O", 0.1595, 0.9662, 0.5449], ["Al", 0.1563, 0.0527, 0.833], ["Al", 0.0453, 0.8743, 0.5685], ["O", 0.6533, 0.753, 0.4744], ["O", 0.8599, 0.2679, 0.8805], ["O", 0.3185, 0.9264, 0.62], ["O", 0.1711, 0.5141, 0.9454], ["O", 0.2216, 0.5953, 0.6231], ["Al", 0.1278, 0.4898, 0.6542], ["O", 0.0866, 0.4953, 0.709], ["O", 0.9067, 0.9444, 0.5622], ["Al", 0.195, 0.4021, 0.9033], ["O", 0.5643, 0.9099, 0.6416], ["Er", 0.8875, 0.8494, 0.908], ["O", 0.3938, 0.2224, 0.748], ["Al", 0.6807, 0.6501, 0.5199], ["Al", 0.9102, 0.0622, 0.6738], ["O", 0.8452, 0.1407, 0.7185], ["Er", 0.6695, 0.7663, 0.6827], ["Er", 0.2117, 0.6058, 0.5247], ["O", 0.751, 0.6767, 0.6256], ["N", 0.0588, 0.7099, 0.5563], ["Al", 0.0752, 0.4392, 0.8127], ["O", 0.2654, 0.7306, 0.9113], ["O", 0.1454, 0.3382, 0.6391], ["O", 0.1824, 0.1145, 0.6445], ["Al", 0.4128, 0.0867, 0.7789], ["O", 0.3849, 0.8748, 0.4453], ["O", 0.8205, 0.9176, 0.6622], ["Al", 0.4145, 0.8449, 0.6545], ["Al", 0.4189, 0.1406, 0.5052], ["N", 0.0325, 0.1819, 0.9532], ["Er", 0.6759, 0.1768, 0.9157], ["Al", 0.7932, 0.2584, 0.6132], ["Al", 0.0924, 0.6847, 0.6123], ["O", 0.7495, 0.5736, 0.9436], ["Al", 0.5708, 0.8771, 0.7633], ["O", 0.8875, 0.6928, 0.7027], ["O", 0.8092, 0.6679, 0.7825], ["Al", 0.2268, 0.5033, 0.7372], ["Al", 0.7864, 0.4144, 0.5284], ["N", 0.6704, 0.8912, 0.8123], ["N", 0.8163, 0.4488, 0.7332], ["O", 0.6306, 0.9879, 0.7232], ["O", 0.6999, 0.8012, 0.9015], ["O", 0.4092, 0.9233, 0.7687], ["O", 0.5332, 0.7336, 0.9634], ["O", 0.0278, 0.5424, 0.4935], ["N", 0.8447, 0.3639, 0.4697], ["O", 0.8715, 0.5056, 0.5663], ["Al", 0.4539, 0.3307, 0.7089], ["O", 0.77, 0.1706, 0.8005], ["Al", 0.8148, 0.9148, 0.5174], ["O", 0.266, 0.1786, 0.4846], ["O", 0.8122, 0.5726, 0.4934], ["N", 0.861, 0.8874, 0.9829], ["O", 0.4052, 0.2234, 0.6667], ["N", 0.5698, 0.7224, 0.7413], ["Al", 0.1782, 0.9546, 0.6589], ["O", 0.8481, 0.0385, 0.903], ["O", 0.2416, 0.6971, 0.4706], ["O", 0.6575, 0.1615, 0.6108], ["Al", 0.466, 0.6186, 0.7098], ["N", 0.6725, 0.9894, 0.5371], ["O", 0.5779, 0.7302, 0.5549], ["O", 0.2824, 0.1324, 0.8084], ["N", 0.8564, 0.8945, 0.4606], ["O", 0.0142, 0.6511, 0.8884], ["O", 0.1023, 0.2073, 0.5587], ["O", 0.3641, 0.3631, 0.4455], ["Er", 0.104, 0.7366, 0.8288], ["O", 0.4021, 0.4395, 0.9669], ["Al", 0.9107, 0.5893, 0.7463], ["O", 0.0324, 0.0651, 0.4778], ["O", 0.6065, 0.0436, 0.8735], ["Er", 0.963, 0.3002, 0.7293], ["Al", 0.2468, 0.2534, 0.7694], ["Al", 0.5977, 0.8784, 0.8675], ["Al", 0.3957, 0.6813, 0.8768], ["Al", 0.127, 0.6608, 0.9273], ["O", 0.3147, 0.6459, 0.7357], ["O", 0.1553, 0.2306, 0.7241], ["Al", 0.2426, 0.25, 0.6749], ["N", 0.4723, 0.6911, 0.6574], ["O", 0.5009, 0.4629, 0.8118], ["N", 0.6664, 0.1025, 0.9826], ["N", 0.0417, 0.9639, 0.6959], ["O", 0.9947, 0.5695, 0.6339], ["Al", 0.079, 0.2063, 0.6129], ["O", 0.0728, 0.4213, 0.8687], ["Al", 0.8383, 0.5434, 0.621], ["O", 0.1542, 0.8368, 0.7682], ["N", 0.7509, 0.4505, 0.8402], ["N", 0.2297, 0.4125, 0.7888], ["O", 0.0567, 0.0676, 0.792], ["Al", 0.0459, 0.9568, 0.755], ["Al", 0.6984, 0.1329, 0.745], ["O", 0.6306, 0.2432, 0.7071], ["O", 0.1037, 0.1246, 0.8792], ["Al", 0.5025, 0.4236, 0.5234], ["N", 0.2662, 0.9958, 0.9418], ["Er", 0.7322, 0.8608, 0.5968], ["O", 0.3067, 0.4076, 0.7005], ["N", 0.5505, 0.4701, 0.7121], ["O", 0.199, 0.91, 0.8546], ["O", 0.0424, 0.7527, 0.9605], ["Al", 0.9285, 0.631, 0.5335], ["O", 0.8068, 0.7511, 0.5386], ["O", 0.3348, 0.4266, 0.878], ["Al", 0.3472, 0.4819, 0.8252], ["O", 0.2986, 0.6362, 0.834], ["Al", 0.6714, 0.0593, 0.8233], ["O", 0.5066, 0.0605, 0.4674], ["Al", 0.2946, 0.8899, 0.8988], ["Al", 0.2999, 0.9196, 0.5662], ["Al", 0.5912, 0.4606, 0.8602], ["O", 0.9318, 0.8344, 0.8398], ["Al", 0.1297, 0.1101, 0.5183], ["O", 0.7705, 0.2718, 0.5551], ["Al", 0.6275, 0.6699, 0.9251], ["Er", 0.5551, 0.0989, 0.664], ["N", 0.8806, 0.3796, 0.9683], ["O", 0.764, 0.4035, 0.6411], ["Al", 0.1802, 0.136, 0.9311], ["N", 0.5377, 0.6035, 0.884], ["O", 0.0941, 0.8458, 0.6225], ["O", 0.5171, 0.5084, 0.4757], ["O", 0.5654, 0.1108, 0.7866]]}, "definitions": "The barrier for holes is the channel's valence edge less the insulator's, and that for electrons is the insulator's conduction edge less the channel's. By our own rule, the glass's valence edge passes over one filled level for every 20 anions, which in oxides usually puts it 0.2 to 0.7 eV under the highest, and with nitrogen can put it further. Its conduction edge passes over up to as many empty levels that are spread over fewer than ten atoms.", "notes_on_the_results": {"why_null": "On silicon, melts by this potential put the conduction edges of Al₂O₃, AlN and ZrO₂ 0.9 to 1.7 eV below those from internal photoemission. Si₃Ge wasn't compared, but its faces are mostly silicon, so its barriers are left null too where the cations are mostly Al or mostly Zr."}, "run_times": ["r²SCAN and HSE06 on the channel's crystal in our DFT code (8 atoms): 120 s on 16 vCPUs (Intel Xeon).", "melt, quench and vibrations of the glass with PET-MAD, 6 runs (118 atoms): 1,490 to 2,742 s each on 4 vCPUs (AMD EPYC, Intel Xeon).", "r²SCAN relaxation of the glass in our DFT code, 6 runs (118 atoms): 100 to 1,030 s each on 16 vCPUs (AMD EPYC, Intel Xeon).", "levels of the glass in our DFT code, once with HSE06 and twice with dielectric-dependent PBE0, 6 runs (118 atoms): 161 to 964 s each on 16 vCPUs (AMD EPYC, Intel Xeon).", "melt and quench of the insulator on the channel with PET-MAD, 10 runs (242 atoms): 845 to 1,918 s each on 16 vCPUs (AMD EPYC, Intel Xeon).", "r²SCAN relaxation of the stack in our DFT code, 10 runs (242 atoms): 141 to 527 s each on 16 vCPUs (AMD EPYC, Intel Xeon)."]}